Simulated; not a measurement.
{"formula": "LaCu7O12", "space_group": "Im-3", "property": "surface energy and band edges", "of": {"face": "(1 1 0)", "terminations": ["2 O, with O at 0.16 Å beneath it as cut", "2 O, with Cu4O2 at 0.96 Å beneath it as cut"]}, "method": {"name": "r²SCAN on a slab, with HSE06 for the band edges that are marked so", "program": "dft", "known_error": "Magnets with a gap are untested, and on ten faces of other crystals ionisation energies were on average 0.8 eV too low in r²SCAN and 0.4 eV off in HSE06, and up to 1.7 and 1.1 too low."}, "notes": ["The slab was started in the crystal's magnetic order, and no other was tried at the face.", "The band edges given are the crystal's own.", "The surface stress is rough: in our test on one face of a metal, it went from 0.8 to 1.9 N/m with the mesh and the thickness.", "The moments are sizes, for each element's outermost atoms, however deep those lie. Each is within a sphere whose radius is about 0.4 of its atom's shortest bond, so a change in that bond at the face changes the value by that alone.", "The cut breaks 13.3 Cu–O (1.85 to 1.96 Å) and 8.0 La–O (2.61 Å) bonds per nm², for the two new faces together.", "The slab's two sides differ, so its energy and stress are their means, and any pair of numbers is in the order of the terminations.", "The slab's atoms weren't shaken in DFT, so any distortion that orders the orbitals at the face may have been missed. In our tests with a U on six faces whose ions have a choice of orbitals, shaking lowered two surface energies, by 12 and 23%.", "The slab is bare and stoichiometric. A learned potential (PET-OMat) chose its cut and starting positions, from which r²SCAN relaxed it, with its middle held. A reconstruction may have been missed.", "The remaining notes are on the crystal's structure and ground state.", "r²SCAN can choose the wrong magnetic order, or give one to a crystal that really has none."], "caution": "Some of these results are doubtful; see the notes after them.", "values": {"mean_surface_energy_J_per_m2": 1.2, "ionisation_energy_eV": [6.43, 6.96], "electron_affinity_eV": [6.06, 6.58], "ionisation_energy_hse06_eV": [7.32, 7.52], "electron_affinity_hse06_eV": [5.54, 5.74], "work_function_eV": [6.16, 6.69], "mean_tensile_surface_stress_averaged_over_directions_N_per_m": 2.7, "outer_atoms_move_out_from_slab_middle_A": [{"O": -0.04}, {"O": -0.15}], "moment_within_spheres_of_topmost_atoms_μB": [{"Cu": 0.01}, {"Cu": 0.04}], "their_moment_within_spheres_in_the_crystal_μB": [{"Cu": {"least": 0, "greatest": 0.75}}, {"Cu": {"least": 0, "greatest": 0.75}}]}, "structure": {"cell": {"a": 7.291}, "sites": [["La", "2a", 0, 0, 0], ["Cu", "6b", 0, 0.5, 0.5], ["Cu", "8c", 0.25, 0.25, 0.25], ["O", "24g", 0, 0.1723, 0.3132]], "relaxed_in": "r²SCAN", "starting_structure": "a calculated one from the Alexandria database", "slab": {"atoms": 120, "thickness_A": 15.5, "surface_cell": {"a": 7.29, "b": 10.31, "gamma": 90.0}}}, "ground_state": {"method": "r²SCAN", "program": "dft", "energy_above_hull_meV_per_atom": 4, "magnetic_order": "antiferromagnetic"}, "notes_on_the_results": {"notes": ["Those differ slightly, which adds to the error of any difference between the runs, and can by itself fail a check.", "The slab has next to no gap. That may be because its faces have states of their own or charge passes between them, but also because its d or f electrons have filled other orbitals than in the crystal, so all its values are doubtful.", "HSE06 was run on a mesh that is coarse for a slab with no gap, so its band edges are less sure.", "HSE06 changes the step in potential across the face by 0.4 eV, far more than usual, so its band edges are less sure.", "The remaining notes are on the crystal's structure and ground state.", "Without a U, the gap in r²SCAN of a compound with moments on an open d shell can be several times too narrow."]}, "run_times": {"this_property": ["The learned potential PET-OMat, first guess at the structure, which DFT may not use (40 atoms): 13 s on 4 vCPUs (AMD EPYC).", "The learned potential PET-OMat, screening and relaxations of candidate slabs, 5 runs: from 11 s (at most 96 atoms) to 3.3 min (at most 96 atoms, 2 faces) on 16 vCPUs, summing to 11 min.", "r²SCAN single point, 18 runs (spin-polarised): from 36 s (40 atoms, 80 k-points) to 31 min (240 atoms, 9 k-points, cell with vacuum) on 16 vCPUs (AMD EPYC), summing to 2.6 h.", "r²SCAN single point, 8 runs (spin-polarised, cell with vacuum): from 7.1 min (120 atoms, 64 k-points) to 58 min (240 atoms, 30 k-points) on 32 vCPUs, summing to 3.8 h.", "r²SCAN relaxation in a fixed cell, 11 runs (spin-polarised, cell with vacuum): from 3.7 min (80 atoms, 12 k-points, 5 steps) to 19 min (80 atoms, 25 k-points, 9 steps) on 16 vCPUs (AMD EPYC), summing to 2.1 h.", "r²SCAN relaxation in a fixed cell, 4 runs (12 k-points, spin-polarised, cell with vacuum): from 12 min (160 atoms, 5 steps) to 35 min (240 atoms, 8 steps) on 32 vCPUs, summing to 75 min.", "r²SCAN single point with band energies, 2 runs (spin-polarised): 18 s (40 atoms, 54 k-points, bands at 1 k-point) and 17 min (120 atoms, 48 k-points, bands at 14 k-points, cell with vacuum) on 16 vCPUs (AMD EPYC).", "r²SCAN single point with band energies (40 atoms, 3×3×3 k-mesh, bands at 1 k-point, spin-polarised): 22 s on 4 vCPUs (AMD EPYC).", "r²SCAN single point with band energies (120 atoms, 64 k-points, bands at 20 k-points, spin-polarised, cell with vacuum): 23 min on 32 vCPUs (Intel Xeon).", "HSE06 single point with band energies (40 atoms, 3×3×3 k-mesh, bands at 3 k-points, spin-polarised): 80 s on 32 vCPUs (AMD EPYC).", "HSE06 single point (80 atoms, 6 k-points, spin-polarised, cell with vacuum): 46 min on 16 vCPUs (AMD EPYC).", "HSE06 single point, 2 runs (80 atoms, 9 k-points, spin-polarised, cell with vacuum): 11 to 14 min each on 32 vCPUs (AMD EPYC).", "r²SCAN single point, with its SCF unconverged (120 atoms, 16 k-points, spin-polarised, cell with vacuum): 2.1 h on 16 vCPUs (AMD EPYC).", "r²SCAN single point (120 atoms, 16 k-points, spin-polarised, cell with vacuum): 13 h on 32 vCPUs (Intel Xeon).", "r²SCAN single point, out of memory (240 atoms, 30 k-points, spin-polarised, cell with vacuum): 39 s on 16 vCPUs (AMD EPYC).", "Together these used 740 vCPU-hours.", "These runs were for 5 cuts of its faces together."]}}